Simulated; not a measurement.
{"formula": "AgMgGaSe3", "space_group": "Cm", "property": "point defect", "of": {"defect": "V on Mg's site"}, "method": {"name": "DD-RSH-CAM supercell at one k-point, with the atoms held where r²SCAN+rVV10 left them after a search in PBEsol, and corrected for its size", "program": "Our DFT code for the hybrid's energies, with VASP 6.6.1 for the search and the defect's orbitals, our DFT code for the band gap and the permittivities, and pydefect 0.10.1 for the correction", "known_error": "Only four levels of V to Ni in semiconductors were checked, which were 0.5 eV from measured ones on average and up to 1.2. Those checks against measurement, and any on this hybrid's levels in the notes, took its energies from VASP, and weren't repeated with our DFT code's, which are used here."}, "notes": ["Charges from +3 to −3 were calculated, in a supercell of 48 atoms whose images lie 10.1 Å apart. There, at one mean-value k-point, away from Γ, VASP relaxed 39 defect structures with PBEsol, and then, with r²SCAN+rVV10, the best at each charge that the defect held. A relaxation stops, often at its first step in the second functional, once it is predicted to gain under 4 meV more in the first or 8 meV in the second, and that gain is counted. One that runs out of steps may have up to 50 meV left. The size correction (after Kumagai and Oba) uses a static permittivity of 8.3 to 9.9 by axis.", "Where V has a partly filled d or f shell, its levels are less sure, since its structures and spins come from semilocal functionals, and a hybrid too can misplace such a shell.", "Only the nearest neighbours are listed, so longer bonds may be left out.", "The remaining notes are on the crystal's structure and ground state.", "r²SCAN+rVV10 puts Cu's and Ag's filled d levels too high, so such a compound's gap is typically 0.6 to 1.1 eV too narrow, and can close."], "values": {"host_band_gap_eV": 1.86, "stable_charges": [1, 0], "transition_levels": [{"charges": "+1/0", "above_valence_band_eV": 0.56, "below_conduction_band_eV": 1.3}]}, "structure": {"cell": {"a": 13.7, "b": 4.051, "c": 6.013, "beta": 115.65}, "sites": [["Ag", "2a", 0, 0, 0], ["Mg", "2a", 0.3271, 0, 0.3167], ["Ga", "2a", 0.6588, 0, 0.6695], ["Se", "2a", 0.1665, 0, 0.4377], ["Se", "2a", 0.4977, 0, 0.7179], ["Se", "2a", 0.8182, 0, 0.0538]], "relaxed_in": "r²SCAN+rVV10", "starting_structure": "a calculated one, made by putting other elements into a structure from the Materials Project or the Crystallography Open Database and relaxing it with the learned potential PET-OMat"}, "ground_state": {"method": "r²SCAN+rVV10", "program": "our DFT code", "energy_above_hull_meV_per_atom": 37, "magnetic_order": "none"}, "notes_on_the_results": {"notes": ["VASP then ran DD-RSH-CAM on four of the defect's structures and on the perfect cell, with the atoms held. Those are the states that were stable in r²SCAN or might become so, with any other spin that lay lowest in PBEsol but that neither of the two could hold, and the hybrid hasn't tested any other charge. The valence-band top is the perfect cell's highest level, moved by r²SCAN's step from its k-point to the true top, and the gap of 1.9 eV is DD-RSH-CAM's by our DFT code. DD-RSH-CAM's share of exact exchange falls from 100% at short range to 16% at long range, which is the inverse of the crystal's electronic permittivity, and is half way between at 0.4 Å. Our DFT code then ran each of VASP's DD-RSH-CAM supercells again, with its own PAW files, starting from VASP's spins, and sought no other spin. The hybrid's energies and forces, the potentials for its size corrections and the perfect cell's levels are all our DFT code's. VASP's runs give only the shapes and heights of the defect's orbitals, which decide whether a state counts, and the atoms' shares of the spin.", "As the Fermi level rises through the gap, the defect's charge goes from +1 to 0. (+1/0) lies 0.56 eV above the valence-band top and 1.30 eV below the conduction-band bottom. No negative state was found to be stable in the gap.", "Counting from the valence-band top, the study from r²SCAN+rVV10's energies, in HSE06's gap of 1.3 eV, has (+1/0) at 0.68 eV. That puts (+1/0) 0.61 eV below HSE06's conduction-band bottom.", "At a charge of +1, with two unpaired electrons and 93% of the atoms' spin on one V, it has 4 Se at 2.43 to 2.50 Å, where Mg had 4 Se at 2.53 to 2.60 Å. At a charge of 0, with three unpaired electrons and 96% of the atoms' spin on one V, it has 4 Se at 2.50 to 2.58 Å, where Mg had 4 Se at 2.53 to 2.60 Å.", "These further numbers aren't settled. A state at a charge of +3 isn't counted, since a carrier is held only weakly or loosely, and a distortion that wasn't calculated might trap it. If it is counted, then by DD-RSH-CAM's own states, at +3, +1, 0 and −1, the uncounted state at a charge of +3 misses being stable by 1.07 eV. The energy of so spread a hole depends on the cell. At its one k-point, the perfect crystal's highest filled level lies 0.37 eV below the valence-band top, and the hole gains up to 0.27 eV by exchange with itself."]}, "run_times": {"this_property": ["Our DFT code, r²SCAN DFPT permittivity and Born charges with their ground state (6 atoms, 144 k-points, further k-points of its own for the field's response): 74 s on 4 vCPUs (AMD EPYC).", "Our DFT code, RPA@r²SCAN dielectric matrix at one q-point with its ground state (6 atoms, 6 k-points, 627 empty bands, 150 eV screening cutoff): 20 s on 16 vCPUs (AMD EPYC).", "Our DFT code, DD-RSH-CAM single point (6 atoms, 135 k-points): 1.8 min on 16 vCPUs (Intel Xeon 6975P-C).", "Our DFT code, DD-RSH-CAM's screened stand-in single point with band energies (6 atoms, 135 k-points, bands at 1 k-point): 2.1 min on 16 vCPUs (AMD EPYC).", "Our DFT code, r²SCAN single point, 2 runs (6 atoms): 11 s (64 k-points) and 38 s (243 k-points) on 4 vCPUs (Intel Xeon).", "Our DFT code, r²SCAN single point with band energies, 3 runs (6 atoms): from 9 s (135 k-points, bands at 4 k-points) to 66 s (144 k-points, bands at 283 k-points) on 4 vCPUs, summing to 85 s.", "Our DFT code, HSE06 single point with band energies (6 atoms, 135 k-points, bands at 2 k-points): 62 s on 16 vCPUs (AMD EPYC).", "Our DFT code, r²SCAN DFPT Γ-point phonons, permittivity and Born charges with their ground state (6 atoms, 144 k-points, further k-points of its own for the field's response): 1.7 min on 4 vCPUs (AMD EPYC 9R45).", "pydefect, finite-size charge corrections, 50 runs: 2 to 4 s each on 4 vCPUs, summing to 2.1 min.", "Our DFT code, DD-RSH-CAM single point of a supercell, 5 runs (48 atoms, 1 k-point): from 3.6 min to 23 min (spin-polarised) on 4 vCPUs (Intel Xeon), summing to 65 min.", "Its runs, timed or not, include those on the perfect crystal, and the semilocal search for the defect's structures."]}}